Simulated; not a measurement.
{"formula": "Sb4SiTe7", "space_group": "P-3m1", "property": "effective masses", "method": {"name": "r²SCAN+rVV10 without spin–orbit coupling or phonons, as the bare bands' conductivity masses, averaged over each edge's carriers at 300 K", "program": "The DFT code and BoltzTraP2 26.3.1", "known_error": "In our tests on two lead chalcogenides, of whose gaps spin–orbit coupling takes much, masses without it were about four times the measured ones or more."}, "notes": ["A carrier's mass is the harmonic mean over directions.", "The distance to the next band is the least at one k-point, among the states within 0.1 eV of the edge.", "The remaining notes are on the crystal's structure and ground state.", "Without spin–orbit coupling, a narrow gap in r²SCAN+rVV10 of a compound of Sb, Te, Hg or Tl can be too wide as well as too narrow.", "With spin–orbit coupling a gap in r²SCAN+rVV10 is usually too narrow, so it needn't be nearer the real one than the gap without."], "caution": "Some of these results are doubtful; see the notes after them.", "structure": {"cell": {"a": 4.247, "c": 24.018}, "sites": [["Sb", "2d", "1/3", "2/3", 0.1505], ["Sb", "2d", "1/3", "2/3", 0.417], ["Si", "1a", 0, 0, 0], ["Te", "1b", 0, 0, 0.5], ["Te", "2c", 0, 0, 0.222], ["Te", "2d", "1/3", "2/3", 0.6544], ["Te", "2d", "1/3", "2/3", 0.9339]], "relaxed_in": "r²SCAN+rVV10", "starting_structure": "a calculated one from the Alexandria database"}, "values": {"electron_mass_mₑ": 0.25, "electron_masses_by_direction_mₑ": {"in the ab plane": 0.19, "along c": 0.81}, "electron_density_of_states_mass_mₑ": 1.7, "effective_density_of_conduction_states_at_300_K_per_cm3": 5.5e+19, "conduction_bottom_at": "A", "distance_to_the_next_conduction_band_eV": 0.0, "hole_mass_mₑ": 0.083, "hole_masses_by_direction_mₑ": {"in the ab plane": 0.059, "along c": 0.49}, "hole_density_of_states_mass_mₑ": 0.093, "effective_density_of_valence_states_at_300_K_per_cm3": 7.1e+17, "valence_top_at": "A", "distance_to_the_next_valence_band_eV": 0.21}, "ground_state": {"method": "r²SCAN+rVV10", "program": "dft", "energy_above_hull_meV_per_atom": 62, "magnetic_order": "none"}, "notes_on_the_results": {"notes": ["Spin–orbit coupling, which is left out, takes much of HSE06's gap, so the real masses may be far from these, and even several times lighter.", "Two bands meet at the conduction bottom.", "Spin–orbit coupling may invert these bands, which would make these masses false.", "The interpolation failed our checks on a uniform k-mesh of 200 points, so these masses are from one of 441, with any finer points near the band edges."]}, "run_times": {"this_property": ["r²SCAN+rVV10 single point with band energies, 12 runs (12 atoms, 144 k-points): from 8 s (bands at 28 k-points) to 64 s (bands at 751 k-points) on 16 vCPUs (AMD EPYC), summing to 6.2 min.", "r²SCAN+rVV10 single point with band energies (12 atoms, 144 k-points, bands at 1 k-point): 10 s on 4 vCPUs (AMD EPYC).", "BoltzTraP2, band interpolation and Boltzmann transport (12 atoms, 8 bands, 665 irreducible k-points): 31 s on 4 vCPUs (AMD EPYC).", "BoltzTraP2, band interpolation and Boltzmann transport (12 atoms, 8 bands, 1,846 irreducible k-points): 89 s on 32 vCPUs (AMD EPYC).", "Together these used 2.5 vCPU-hours."]}}